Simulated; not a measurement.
{"formula": "GdOBr", "space_group": "P4/nmm", "property": "magnetocrystalline anisotropy and orbital moments", "method": {"name": "r²SCAN with spin–orbit coupling, in the projected form, by second variation, and then self-consistently", "program": "dft", "known_error": "On insulators of Gd and Eu in our tests, the results that passed our checks missed the measured anisotropy by up to 0.4 meV for each such atom. r²SCAN has no unique form for spins that can tilt. On 60 random magnets with small cells, in the DFT code but with older PAW data and coarser k-meshes, the spin–orbit part in its multicollinear form, which we trust less, differed from the projected form's by a median of 21%, and had the other sign for 6."}, "notes": ["In the calculated order, spins are opposed in all of the Gd–Gd pairs at 3.60 Å and in none at 3.88 Å. The real crystal's pattern can be another.", "A half-filled f shell has next to no orbital moment, so its own anisotropy is small. In our tests on gadolinium and on compounds of it and of europium, the results that passed our checks missed the measured anisotropy by up to 0.4 meV for each such atom in insulators, in r²SCAN, and by up to 1.8 in metals, in PBEsol.", "The anisotropy is for 0 K, and includes the dipolar energy. We haven't tested the orbital moments against measurements.", "The remaining notes are on the crystal's structure and ground state.", "The gap in r²SCAN+rVV10 is typically 20 to 30% too narrow, by our tests.", "r²SCAN+rVV10 can choose the wrong magnetic order, or give one to a crystal that really has none."], "caution": "Some of these results are doubtful; see the notes after them.", "structure": {"origin_choice": 2, "cell": {"a": 3.883, "c": 8.094}, "sites": [["Gd", "2c", 0.25, 0.25, 0.1434], ["O", "2a", 0.75, 0.25, 0], ["Br", "2c", 0.25, 0.25, 0.6596]], "relaxed_in": "r²SCAN+rVV10", "starting_structure": "a calculated one from the Materials Project"}, "values": {"anisotropy_constant_MJ_per_m3": -0.18, "anisotropy_energy_meV_per_magnetic_atom": -0.069, "easy_plane_at_right_angles_to": "c", "direction_is_clear_of_the_known_error": false, "orbital_moments_μB": {"spins along c": {"Gd": 0.018}, "spins along a": {"Gd": 0.016}}}, "ground_state": {"method": "r²SCAN+rVV10", "program": "dft", "energy_above_hull_meV_per_atom": 0, "magnetic_order": "antiferromagnetic"}, "notes_on_the_results": {"notes": ["Spin–orbit coupling is added to the collinear state by second variation, and then self-consistently. In r²SCAN the spin moments within atomic spheres are Gd ±6.84 μB. Without spin–orbit coupling, and on a rough k-mesh, the gap is about 4.2 eV. With the coupling, the narrowest in the self-consistent runs is 4.01 eV.", "The spins come out lying in the plane at right angles to c. Along c they cost 0.069 meV per magnetic atom more, so K = −0.180 MJ/m³, to within about 0.005 from the k-points and their smearing. K is less than semilocal functionals can miss by for half-filled f shells, so which direction is easier isn't settled.", "In meV per magnetic atom, the energy along a less that along c is made of +0.160 from spin–orbit coupling in second variation, −0.006 from making it self-consistent and −0.222 from the dipolar fields between the atoms (without a sample's shape). Half the change in each element's spin–orbit energy is Gd +0.111, O +0.007, Br +0.008. That splits what two elements cause together equally between them, and would add up to the first part if second order were exact.", "Orbital moments are means over a site's atoms, projected on orthogonalised (Löwdin) atomic orbitals, in second variation, and positive where parallel to the atom's spin.", "The dipolar part is summed over the spin density of the run without spin–orbit coupling. It leaves out each atom's field on itself, taking an atom to be all the points that lie nearest to it. With touching spheres as the atoms, it would be −0.221 meV per magnetic atom, in place of −0.222.", "In its projected form, r²SCAN sees the spin density only along the direction that is being tested, so a tilt of the spins away from that direction has no exchange field.", "The finest k-mesh has 576 points, with a smearing of 0.05 eV. The directions are compared by their free energies at that smearing. The PAW data and the cutoff, of 594 eV, are the defaults of the DFT code."]}, "run_times": {"this_property": ["r²SCAN single point (6 atoms, 72 k-points, spin-polarised): 7 s on 8 vCPUs (Intel Xeon).", "NumPy and SciPy, dipolar sum over the spin density: 2 s on 8 vCPUs (Intel Xeon).", "r²SCAN single point with force-theorem magnetic anisotropy, continued from the converged state (6 atoms, 72 k-points, 576-point k-mesh for the non-self-consistent bands, spin-polarised): 38 s on 8 vCPUs (Intel Xeon).", "r²SCAN+SOC single point, 2 runs (6 atoms, 576 k-points, non-collinear): 44 to 86 s each on 8 vCPUs (Intel Xeon).", "Together these used 24 vCPU-minutes."]}}